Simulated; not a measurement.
{"formula": "Sc3PdGa3Si2", "space_group": "P-62m", "property": "plasma frequency and Fermi velocity", "method": {"name": "r²SCAN", "program": "The DFT code and BoltzTraP2 26.3.1", "known_error": "In our tests on 28 metals, its plasma frequencies missed the measured ones by 13% in the median and were mostly too high, most of all in the magnets Fe and FeSn, at 1.7 and 2.6 times the measured."}, "notes": ["BoltzTraP2 interpolated the bands from 126 irreducible k-points. The sums over the Fermi surface are at 300 K, without spin–orbit coupling. The plasma frequency is Drude's, unscreened. All electrons are taken to have one mean free path λ, which isn't calculated. Correlations that make electrons heavier are left out."], "structure": {"cell": {"a": 6.582, "c": 4.044}, "sites": [["Sc", "3f", 0.4212, 0, 0], ["Pd", "1a", 0, 0, 0], ["Ga", "3g", 0.7516, 0, 0.5], ["Si", "2d", "1/3", "2/3", 0.5]], "relaxed_in": "r²SCAN", "starting_structure": "a calculated one from the Alexandria database"}, "values": {"plasma_frequency_eV": 3.11, "rms_fermi_velocity_1e5_m_per_s": 3.93, "resistivity_times_mean_free_path_1e-16_ohm_m2": 21.3, "lowest_plasma_frequency_eV": 2.64, "highest_plasma_frequency_eV": 3.31, "resistivity_times_mean_free_path_along_best_axis_1e-16_ohm_m2": 19.0, "resistivity_times_mean_free_path_along_worst_axis_1e-16_ohm_m2": 28.0}, "ground_state": {"method": "r²SCAN", "program": "dft", "energy_above_hull_meV_per_atom": 22, "magnetic_order": "none"}, "notes_on_the_results": {"notes": ["The plasma frequency is 3.31 eV in the ab plane and 2.64 along c, with a root mean square of 3.11. On their own k-mesh, these sums have 0.40 states per eV and atom at the Fermi level.", "The resistivity times λ is 19.0 × 10⁻¹⁶ Ω m² in the ab plane and 28.0 along c, with a harmonic mean of 21.3."]}, "run_times": {"this_property": ["r²SCAN single point with band energies, 2 runs (9 atoms, 360 k-points): 16 s (bands at 56 k-points) and 25 s (bands at 126 k-points) on 4 vCPUs (AMD EPYC).", "r²SCAN single point with band energies (9 atoms, 360 k-points, bands at 320 k-points): 20 s on 16 vCPUs (AMD EPYC).", "BoltzTraP2, band interpolation and Boltzmann transport, 2 runs (9 atoms, 5 bands): 3 s (56 irreducible k-points) and 4 s (126 irreducible k-points) on 4 vCPUs (AMD EPYC).", "Together these used 8.5 vCPU-minutes."]}}